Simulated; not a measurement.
{"formula": "Tl2NpCl6", "space_group": "P2_1/c", "property": "refractive index and optical absorption", "method": {"name": "r²SCAN+rVV10 by independent particles, moved to HSE06's gap, without excitons, local fields, phonons or spin–orbit coupling", "program": "dft", "known_error": "We have no test on magnets, and in our tests on 54 other crystals with direct gaps over 1.2 eV, it missed the refractive index measured below the gap by 3% on average."}, "notes": ["In a magnet one shift for all transitions is crude, and those within an ion's own shell, which colour many such crystals, are missing. With Tl and Np, spin–orbit coupling could lower the edge by anything from almost nothing to about 1.2 eV, and no value from this spectrum is corrected for that. If p, d or f levels of Tl and Np form a band edge, spin–orbit coupling mixes them, which can brighten a weak or forbidden transition, though not one that parity forbids. r²SCAN+rVV10 misplaces the f levels of Np, so the transitions from or to them are unreliable.", "Spin–orbit coupling, which is left out, splits a partly filled f shell, and may change the gap and this spectrum markedly.", "The onsets share the error of HSE06's gap. We have no test on such magnets, and in our tests on four magnetic dioxides of actinides HSE06 missed the measured gap by 0.3 eV on average.", "Coordinates of k are in the reciprocal axes of the conventional cell.", "The remaining notes are on the crystal's structure and ground state.", "A partly filled 5f shell has several states in r²SCAN, and a calculation can end in one that is up to 0.1 eV per atom above the lowest, with another gap and another ranking of the magnetic orders.", "The ground state's moments on neptunium are the spins alone, without the orbital moments that spin–orbit coupling brings. The real moments on neptunium, and their order, may be quite different, or they may vanish.", "r²SCAN puts the filled 5f levels of neptunium too high and the empty ones too low, so the real gap may be much wider than r²SCAN's, as it was by 1.5 to 2 eV in our tests of three dioxides.", "With spin–orbit coupling a gap in r²SCAN+rVV10 is usually too narrow, so it needn't be nearer the real one than the gap without.", "r²SCAN+rVV10 can choose the wrong magnetic order, or give one to a crystal that really has none."], "caution": "The crystal's structure or ground state is in some doubt; see the notes after the results.", "values": {"refractive_index_at_long_wavelengths": 1.9, "electronic_permittivity": 3.61, "refractive_index_at_589_nm": 1.94, "birefringence_at_long_wavelengths": 0.008, "birefringence_at_589_nm": 0.008, "abbe_number": 30, "onset_of_direct_absorption_at_1_per_μm_eV": 3.53, "onset_above_band_gap_eV": 0.18, "onset_of_direct_absorption_at_10_per_μm_eV": 4.99, "direct_absorption_at_589_nm_per_μm": 0, "efficiency_of_an_ideal_solar_cell_0.5_μm_thick_by_direct_absorption_percent": 0.7}, "structure": {"cell": {"a": 7.159, "b": 7.287, "c": 12.376, "beta": 124.49}, "sites": [["Tl", "4e", 0.2675, 0.0542, 0.7537], ["Np", "2a", 0, 0, 0], ["Cl", "4e", 0.184, 0.0052, 0.2513], ["Cl", "4e", 0.2354, 0.7086, 0.0309], ["Cl", "4e", 0.3269, 0.2061, 0.0338]], "relaxed_in": "r²SCAN+rVV10", "starting_structure": "a calculated one from the Alexandria database"}, "ground_state": {"method": "r²SCAN+rVV10", "program": "dft", "energy_above_hull_meV_per_atom": 0, "magnetic_order": "ferromagnetic", "kind_of_order_is_decided_in_this_method": false}, "notes_on_the_results": {"notes": ["Every transition is moved up by 1.60 eV, which makes the least direct gap 3.40 eV, as in HSE06. The band gap in HSE06 is 3.34 eV, and without phonons nothing is absorbed between the two.", "The transition across r²SCAN+rVV10's least direct gap, at the zone-boundary point k = (0, 0.5, 0.5), is forbidden or nearly so: its Kane energy 2|p|²/m is under 0.01 eV. The first transition at that point whose mean Kane energy is 1 eV or more lies 2.34 eV higher.", "The polarisations' onsets lie close together: their spread, from where one reaches 1 per μm to where all do, is 0.04 eV.", "Up to 10 eV, the mean ε₂, smoothed by 0.1 eV, has peaks of 0.15 at 3.6 eV, 0.89 at 5.1 eV, 4.0 at 6.8 eV and 7.0 at 8.5 eV.", "The remaining notes are on the crystal's structure and ground state.", "The crystal's relaxation moved far from the starting structure.", "The magnetic order is undecided, since the lowest states are too close to rank with confidence. The spins lie 7.2 Å or more apart and hardly couple, so they would be paramagnetic at all but the lowest temperatures.", "The gap depends on the order: in r²SCAN+rVV10 and on the same k-points, another state, with opposed spins and no net moment, has a gap that is 0.07 eV wider."]}, "run_times": {"this_property": ["HSE06 single point with band energies (18 atoms, 18 k-points, bands at 8 k-points, spin-polarised): 16 min on 16 vCPUs (Intel Xeon).", "HSE06 single point with band energies (18 atoms, 18 k-points, bands at 8 k-points, spin-polarised): 10 min on 32 vCPUs (Intel Xeon).", "PBEsol+U single point, 2 runs (18 atoms, 4 k-points, spin-polarised): 18 to 29 s each on 4 vCPUs (Intel Xeon).", "PBEsol+U search for the lowest filling of the orbitals (18 atoms, 4 k-points, spin-polarised, light settings): 3.6 min on 4 vCPUs (Intel Xeon).", "r²SCAN+rVV10 single point with independent-particle optics, 2 runs (18 atoms, 96 k-points, spin-polarised): 4.7 min (1 k-point for the optics, 58 empty bands) and 28 min (118 empty bands, k·p interpolation between the k-points) on 16 vCPUs (Intel Xeon).", "Together these used 19 vCPU-hours."]}}